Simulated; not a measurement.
{"host": "amorphous Cu₅₀Zr₅₀", "what": "The cells of an amorphous conductor, as hosts for diffusing guests.", "lab_check": "Only four hosts' densities were compared with measured ones, and with no pass mark. The main method's was 3% under that of Ta–Si–N (from Pokela et al.'s atomic density, 1991), 7% over that of Ni–P (Ogi et al., 2002), 0.2% under that of CuZr (as quoted in arXiv:2508.11989), and 3% under that of Pd₄Si (as quoted by Rodríguez et al., 2022).", "method": "Plane-wave PAW r²SCAN, with a Gaussian smearing of 0.1 eV. The lattices and values are on a shifted 2×2×2 mesh, and the atoms were last relaxed at the one k-point (¼, ¼, ¼). PBEsol's and RPBE's densities only scale those cells to the same pressure. The states at the Fermi level are a mean over 0.5 eV, of both spins. Neighbours lie within 0.45 Å of the sum of the two covalent radii.", "cells": "3 periodic cells with no surface, chosen from four or five for a low energy and no strong Bragg peak, though so small a cell can be partly ordered or demixed. Learned potentials quenched them from the melt (NEP89, under 1 GPa, at about 1 and 6 K/ps). The learned PET-MAD-S 1.6 annealed each briefly and kept whichever of 530 or more local disturbances, swaps of unlike atoms among them, lowered it, and r²SCAN relaxed it to about zero stress. Such a glass can still settle further, and a deposited film can be more porous, less pure or crystalline.", "atoms_in_a_cell": {"Cu": 50, "Zr": 50}, "in_r²SCAN_without_spin": {"density_g_cm3": 7.39, "one_cell's_rough_bulk_modulus_GPa": 120, "states_at_the_Fermi_level_per_eV_and_atom": 0.82}, "density_g_cm3": {"r²SCAN": 7.39, "PBEsol": 7.59, "RPBE": 7.07}, "neighbours_in_r²SCAN": {"Cu around Cu": {"count": 3.75, "mean_Å": 2.6}, "Zr around Cu": {"count": 6.81, "mean_Å": 2.89}, "Cu around Zr": {"count": 6.81, "mean_Å": 2.89}, "Zr around Zr": {"count": 7.71, "mean_Å": 3.31}}, "cells_in_r²SCAN_Å": [{"lattice": [[12.025, -0.059, -0.186], [-0.058, 12.057, -0.039], [-0.187, -0.039, 11.988]], "atoms": "Cu 11.84 3.48 3.46; Cu 9.75 1.53 8.06; Cu 10.19 0.06 10.01; Cu 2.45 10.01 10.62; Cu 1.23 8.78 0.61; Cu 0.25 8.75 8.42; Cu 9.35 10.37 11.69; Cu 8.64 5.47 6.03; Cu 5.85 10.84 6.68; Cu 3.41 7.34 0.72; Cu 8.63 3.45 0.14; Cu 8.44 2.92 6.41; Cu 6.29 4.80 11.01; Cu 4.33 8.46 10.48; Cu 11.56 5.19 10.78; Cu 0.05 0.95 8.61; Cu 2.12 11.15 4.10; Cu 10.47 2.22 1.65; Cu 7.81 2.64 2.31; Cu 1.98 1.87 4.89; Cu 4.09 9.56 0.65; Cu 11.58 0.37 0.30; Cu 8.07 10.58 1.74; Cu 4.26 2.86 5.03; Cu 6.79 7.20 10.32; Cu 4.04 11.66 11.63; Cu 6.74 1.65 4.42; Cu 1.10 3.91 5.92; Cu 0.97 0.03 6.19; Cu 6.08 0.71 10.85; Cu 11.36 7.44 1.99; Cu 2.74 6.87 5.49; Cu 4.94 6.78 6.68; Cu 6.32 2.76 0.23; Cu 0.15 3.27 8.08; Cu 3.12 1.29 2.74; Cu 4.17 10.73 2.79; Cu 11.03 11.06 4.68; Cu 11.32 8.65 4.06; Cu 10.92 7.65 11.55; Cu 8.27 9.54 7.01; Cu 1.49 10.96 8.44; Cu 3.20 11.00 6.68; Cu 9.26 3.67 3.99; Cu 8.28 6.98 8.07; Cu 3.89 1.95 0.34; Cu 6.52 10.98 4.05; Cu 10.90 6.90 9.16; Cu 5.77 7.13 0.33; Cu 10.82 4.66 5.60; Zr 10.81 2.61 10.58; Zr 0.39 6.35 4.47; Zr 9.93 4.55 8.14; Zr 1.16 5.91 1.21; Zr 4.37 9.12 5.08; Zr 0.25 0.76 3.20; Zr 4.63 6.28 3.47; Zr 7.01 7.55 5.38; Zr 8.14 0.09 6.21; Zr 1.76 3.94 10.12; Zr 3.73 4.49 6.94; Zr 10.30 7.76 6.51; Zr 6.63 4.93 8.03; Zr 4.35 11.40 9.02; Zr 4.58 2.82 9.79; Zr 3.95 4.77 0.49; Zr 11.05 1.88 5.67; Zr 5.79 1.86 7.26; Zr 8.88 9.65 4.19; Zr 9.28 6.65 3.68; Zr 7.18 5.29 1.79; Zr 6.10 8.77 8.36; Zr 1.13 9.36 5.90; Zr -0.16 10.30 10.69; Zr 8.68 7.94 0.84; Zr 2.43 4.26 3.58; Zr 2.05 11.37 1.20; Zr 6.61 4.29 4.94; Zr 4.44 0.35 4.88; Zr 7.67 11.54 9.09; Zr 9.10 0.58 3.41; Zr 0.95 5.96 7.69; Zr 10.36 4.85 1.57; Zr 10.70 10.92 7.37; Zr 7.83 2.60 9.57; Zr 9.12 8.87 9.62; Zr 1.29 2.83 1.05; Zr 8.74 0.75 0.19; Zr 6.42 9.92 11.38; Zr 3.08 8.33 7.99; Zr 6.03 0.33 1.71; Zr 4.18 5.94 9.68; Zr 5.13 3.14 2.56; Zr 2.24 8.49 2.97; Zr 6.05 8.77 2.42; Zr 2.54 1.66 7.64; Zr 1.73 0.88 10.63; Zr 8.86 5.65 10.67; Zr 11.15 10.06 1.81; Zr 1.53 7.22 10.47"}, {"lattice": [[11.905, -0.105, -0.1], [-0.106, 11.788, -0.08], [-0.102, -0.081, 12.39]], "atoms": "Cu 10.45 6.80 11.29; Cu 0.79 3.43 5.86; Cu 1.07 1.52 2.09; Cu 5.52 3.99 8.99; Cu 7.64 11.08 7.87; Cu 4.10 5.77 4.75; Cu 4.16 0.93 6.56; Cu 1.51 8.62 2.26; Cu 1.97 9.93 4.37; Cu 8.58 0.88 2.78; Cu 8.40 3.05 6.08; Cu 10.41 3.23 4.86; Cu 11.63 5.43 4.52; Cu 9.15 2.11 0.61; Cu 10.05 0.16 10.87; Cu 10.08 4.58 9.85; Cu 3.57 1.61 2.51; Cu 1.28 8.57 6.20; Cu 1.84 7.05 4.19; Cu 4.97 11.54 11.40; Cu 6.60 7.73 5.62; Cu 2.49 5.86 12.04; Cu 8.02 8.77 8.83; Cu 9.70 6.10 2.45; Cu 2.81 8.05 8.05; Cu 9.70 10.51 3.50; Cu 9.89 10.63 8.46; Cu 11.20 1.60 6.47; Cu 8.69 8.26 3.22; Cu 11.08 7.22 6.59; Cu 0.13 4.98 11.88; Cu 3.80 9.19 2.85; Cu 0.07 10.66 11.45; Cu 11.03 1.02 3.91; Cu 2.04 3.66 10.82; Cu 7.99 6.70 7.39; Cu 3.96 1.77 -0.02; Cu 3.13 4.70 8.91; Cu 7.86 4.34 8.14; Cu 5.64 1.86 10.47; Cu 5.08 11.54 8.84; Cu 5.80 8.67 1.59; Cu 3.62 8.75 0.31; Cu 1.74 1.40 7.11; Cu 6.92 4.81 0.76; Cu 5.34 6.69 0.16; Cu 9.95 7.05 8.84; Cu 0.18 10.90 3.15; Cu 1.62 1.03 11.66; Cu 4.07 11.19 4.24; Zr 1.75 5.96 6.67; Zr 8.76 0.48 5.51; Zr 4.81 11.27 1.59; Zr 0.33 6.22 1.84; Zr 0.97 8.19 11.77; Zr 1.96 10.97 1.09; Zr 9.04 6.11 4.93; Zr 7.95 3.06 10.59; Zr 6.95 10.15 3.64; Zr 6.50 1.88 7.70; Zr 10.37 4.73 7.19; Zr 5.92 1.53 4.34; Zr 8.07 3.62 3.18; Zr 2.88 10.23 10.34; Zr 10.79 0.13 1.16; Zr 6.35 4.54 5.47; Zr 5.87 10.78 6.12; Zr 9.45 9.25 10.91; Zr 7.53 -0.05 10.42; Zr 3.86 7.12 10.17; Zr 2.07 4.22 3.78; Zr 10.69 8.82 1.27; Zr 7.91 10.59 0.86; Zr 6.02 9.01 11.23; Zr 7.44 6.27 10.11; Zr 2.63 10.68 7.28; Zr 8.85 9.08 6.23; Zr 1.97 0.93 4.53; Zr 0.67 6.08 9.56; Zr 3.66 3.46 6.50; Zr 3.97 8.32 5.40; Zr 3.30 1.67 9.44; Zr 5.44 8.97 8.33; Zr 3.48 6.58 2.09; Zr 0.44 0.20 9.25; Zr 6.49 6.57 3.17; Zr 11.38 8.32 4.14; Zr 11.12 3.32 2.34; Zr 11.26 2.42 11.37; Zr 0.22 8.96 8.66; Zr 6.57 1.82 0.87; Zr 0.61 3.29 8.60; Zr 9.49 4.80 0.18; Zr 2.20 3.60 1.00; Zr 7.98 7.41 0.59; Zr 5.01 3.91 2.56; Zr 11.54 10.82 6.06; Zr 9.59 1.73 8.51; Zr 4.82 4.20 11.48; Zr 5.26 6.16 7.56"}, {"lattice": [[11.993, 0.11, 0.284], [0.109, 12.251, -0.236], [0.283, -0.24, 11.848]], "atoms": "Cu 8.16 9.47 6.01; Cu 3.71 3.68 7.75; Cu 3.70 11.53 5.53; Cu 10.23 5.93 0.88; Cu 11.23 11.46 3.36; Cu 10.76 6.74 10.46; Cu 8.77 5.14 9.90; Cu 5.28 9.64 10.24; Cu 7.81 0.94 8.40; Cu 11.35 5.91 3.37; Cu 5.19 10.69 3.64; Cu 4.83 7.00 4.40; Cu 0.91 10.50 8.79; Cu 10.32 1.60 11.79; Cu 2.17 0.24 0.80; Cu 4.36 0.30 1.93; Cu 8.33 2.72 3.28; Cu 6.37 6.55 2.11; Cu 2.54 7.00 11.11; Cu 1.74 6.31 3.35; Cu 9.83 7.86 2.51; Cu 7.69 9.52 10.52; Cu 5.13 2.97 6.01; Cu 3.58 10.32 1.50; Cu 8.84 7.55 9.11; Cu 8.61 10.61 8.34; Cu 1.06 5.33 9.96; Cu 3.30 7.91 6.67; Cu 4.90 8.46 2.37; Cu 0.13 0.93 1.97; Cu 9.84 9.76 4.37; Cu 6.39 11.41 8.94; Cu 9.64 0.85 2.08; Cu 6.24 1.70 10.43; Cu 12.03 1.25 6.81; Cu 4.33 3.34 3.49; Cu 2.37 8.07 1.54; Cu 3.63 2.29 9.95; Cu 9.51 4.18 5.08; Cu 7.06 7.28 5.69; Cu 2.13 5.58 7.67; Cu 5.35 9.09 5.67; Cu 8.61 3.76 0.80; Cu 6.37 3.90 2.22; Cu 2.13 0.13 10.07; Cu 1.03 10.42 1.54; Cu 1.91 0.15 7.72; Cu 4.09 7.71 9.18; Cu 8.53 2.56 10.31; Cu 6.48 6.27 9.54; Zr 4.71 12.06 10.86; Zr 11.22 5.85 8.03; Zr 12.11 8.74 3.52; Zr 0.88 7.33 5.76; Zr 8.14 7.69 0.15; Zr 9.96 2.88 7.80; Zr 7.84 2.05 5.80; Zr 3.03 9.04 4.12; Zr 2.61 9.69 11.00; Zr 9.76 11.85 6.28; Zr 4.52 1.02 7.93; Zr 0.87 10.59 5.78; Zr 2.46 1.87 5.62; Zr 6.67 4.56 11.60; Zr 6.32 10.62 1.09; Zr 12.14 4.30 5.52; Zr 6.62 8.69 8.11; Zr 8.11 11.94 3.62; Zr 6.46 3.45 8.47; Zr 3.15 4.98 5.26; Zr 8.61 5.52 2.93; Zr 7.36 8.73 3.44; Zr 5.07 6.07 7.24; Zr 9.43 10.35 1.38; Zr 3.83 4.90 10.23; Zr 10.62 8.99 7.39; Zr 6.39 4.82 4.74; Zr 1.21 2.99 8.31; Zr 8.63 12.07 10.65; Zr 11.73 8.38 0.45; Zr 10.94 3.89 10.73; Zr 6.97 1.50 1.31; Zr 8.19 5.47 7.32; Zr 9.85 7.07 5.31; Zr 5.33 1.10 4.17; Zr 2.20 12.13 3.26; Zr 11.17 0.53 9.26; Zr 3.65 10.22 7.95; Zr 10.88 3.43 2.17; Zr 3.96 5.63 1.86; Zr 10.51 9.60 10.22; Zr 1.75 3.11 2.84; Zr 6.52 11.47 6.20; Zr 11.98 11.67 11.72; Zr 1.40 2.30 11.55; Zr 0.98 5.44 0.83; Zr 10.82 1.66 4.59; Zr 1.30 7.89 8.83; Zr 5.18 7.53 11.65; Zr 4.15 2.75 0.69"}], "run_times": ["r²SCAN relaxations of a host's cell, and its pressures in PBEsol and RPBE, in the DFT code (100 atoms): 43 s on one H100.", "r²SCAN relaxations of a host's cell, and its pressures in PBEsol and RPBE, in the DFT code, 3 runs (100 atoms): 47 to 57 s each on one H200.", "a search for open vacancies on the learned potential PET-MAD-S 1.6, 3 runs (100 atoms): 1,134 to 2,029 s each on 16 vCPUs (AMD EPYC).", "a search for paths on the learned potential PET-MAD-S 1.6, 3 runs (99 atoms): 1,937 to 3,455 s each on 4 vCPUs (AMD EPYC).", "r²SCAN relaxations and elastic bands in the DFT code, for a hop into a vacancy, 5 runs (99 atoms): 25 to 43 s each on one H100.", "r²SCAN relaxations and elastic bands in the DFT code, for a hop into a vacancy, 7 runs (99 atoms): 21 to 85 s each on one H200.", "searches for lower electronic states, and single points in r²SCAN, PBEsol and RPBE, in the DFT code (100 atoms): 48 s on one H100.", "searches for lower electronic states, and single points in r²SCAN, PBEsol and RPBE, in the DFT code, 2 runs (100 atoms): 63 to 140 s each on one H200.", "r²SCAN relaxations at two volumes in the DFT code (100 atoms): 13 s on one H100."]}